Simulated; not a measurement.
{"formula": "CaAl2.5Ga1.5O7", "space_group": "C2/c", "property": "random alloy", "of": {"alloy": "Ca(Al1-xGax)4O7", "x": 0.375}, "method": {"name": "r²SCAN on a special quasirandom cell of 120 atoms, at 0 K and without the entropy of mixing; the gap is HSE06's without spin–orbit coupling, self-consistent on one k-point, plus what a dense mesh adds in the end members, and with degenerate band edges averaged", "program": "The DFT code, and icet 4.0 for the arrangement", "known_error": "In our tests on crystals other than halides to which it gave 4 to 6 eV, HSE06 missed 14 measured band gaps by 0.4 eV on average, nearly always too narrow, and 28 edges of absorption by as much, either way; in 15 alloys, mostly of tetrahedral semiconductors, its bowing was 0.2 eV off on average."}, "notes": ["The distances are means over each shared site's 4 nearest atoms.", "Ga is spread evenly over 2 kinds of site, though real atoms may prefer one.", "The formation energy is relative to fcc Ca, fcc Al, α-Ga and O₂ molecules."], "structure": {"cell": {"a": 12.947, "b": 8.964, "c": 5.51, "beta": 105.78}, "sites": [["Ca", "4e", 0, 0.199, 0.25], [{"Al": 0.625, "Ga": 0.375}, "8f", 0.1207, 0.439, 0.7449], [{"Al": 0.625, "Ga": 0.375}, "8f", 0.1619, 0.0857, 0.8077], ["O", "4e", 0, 0.4662, 0.25], ["O", "8f", 0.1149, 0.0582, 0.0789], ["O", "8f", 0.1168, 0.2529, 0.644], ["O", "8f", 0.1931, 0.4415, 0.081]], "relaxed_in": "r²SCAN", "starting_structure": "one between the relaxed CaAl4O7 and CaGa4O7, both begun in the structure of CaAl4O7, which is a measured one from the Crystallography Open Database"}, "values": {"band_gap_eV": 5.21, "band_gap_with_spin_orbit_eV": 5.21, "gap_type": "direct", "valence_top_at": "Γ", "conduction_bottom_at": "Γ", "bowing_at_this_x_eV": 0.45, "end_members_gaps_in_this_structure_eV": {"CaAl4O7": 5.83, "CaGa4O7": 4.48}, "mixing_energy_meV_per_atom": 3.1, "interaction_parameter_eV_per_shared_site": 0.039, "formation_energy_eV_per_atom": -2.934, "density_g_per_cm3": 3.5, "volume_Å3_per_atom": 12.82, "volume_above_vegards_law_percent": -0.1, "mean_nearest_neighbour_distances_Å": {"Al–O": 1.77, "Ga–O": 1.84}}, "ground_state": {"method": "r²SCAN", "program": "dft", "energy_above_hull_meV_per_atom": 5}, "notes_on_the_results": {"notes": ["The structure is the supercell's average, in CaAl4O7's symmetry, and the atoms lie up to 0.13 Å from its sites. A learned potential took the relaxation's first steps, and DFT finished it."]}, "run_times": {"this_property": ["r²SCAN single point (24 atoms, 36 k-points, spin-polarised): 15 s on 4 vCPUs (AMD EPYC).", "r²SCAN single point (24 atoms, 135 k-points): 9 s on 16 vCPUs (AMD EPYC).", "r²SCAN relaxation (24 atoms, 36 k-points, 6 steps): 7 s on 16 vCPUs (AMD EPYC).", "r²SCAN single point with band energies (24 atoms, 36 k-points, bands at 78 k-points): 8 s on 16 vCPUs (AMD EPYC).", "r²SCAN single point with band energies (24 atoms, 36 k-points, bands at 5 k-points): 8 s on 4 vCPUs (AMD EPYC).", "The learned potential PET-MAD, first guess at the structure, which DFT may not use (24 atoms): 16 s on 4 vCPUs (AMD EPYC).", "r²SCAN single point, 3 runs (24 atoms): from 14 s (40 k-points) to 23 s (32 k-points, spin-polarised) on 4 vCPUs (AMD EPYC), summing to 56 s.", "r²SCAN single point, 2 runs (24 atoms): 7 s (36 k-points, spin-polarised) and 12 s (135 k-points) on 16 vCPUs (AMD EPYC).", "r²SCAN relaxation, 3 runs: from 9 s (24 atoms, 24 k-points, 6 steps) to 60 s (120 atoms, 2×2×2 k-mesh, 4 steps) on 16 vCPUs (AMD EPYC), summing to 79 s.", "r²SCAN single point with band energies, 2 runs: 14 s (24 atoms, 32 k-points, bands at 78 k-points) and 15 s (120 atoms, 1 k-point, bands at 1 k-point) on 16 vCPUs (AMD EPYC).", "r²SCAN single point with band energies, 3 runs (24 atoms): from 7 s (5 k-points, bands at 2 k-points) to 17 s (32 k-points, bands at 5 k-points) on 4 vCPUs (AMD EPYC), summing to 33 s.", "The learned potential PET-MAD, relaxations of the shaken end members, with the choice of their supercell (120 atoms): 77 s on 4 vCPUs (AMD EPYC).", "HSE06 single point with band energies, 4 runs (24 atoms, bands at 2 k-points): from 22 s (5 k-points) to 31 s (24 k-points) on 16 vCPUs (AMD EPYC), summing to 1.8 min.", "icet and the learned potential PET-MAD, search for a special quasirandom structure, and its relaxation to start DFT from (120 atoms): 89 s on 4 vCPUs (AMD EPYC).", "r²SCAN+SOC single point with band energies, 2 runs (24 atoms, 5 k-points, bands at 2 k-points): 17 to 20 s each on 4 vCPUs (AMD EPYC).", "HSE06 single point with unfolded bands (120 atoms, 1 k-point, bands at 1 k-point): 9.8 min on 16 vCPUs (AMD EPYC).", "Together these used 4.1 vCPU-hours.", "Its runs, timed or not, include those on its pure end members."]}}